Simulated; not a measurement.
{"formula": "Ba2PdSi3", "space_group": "Fmmm", "property": "Bader charges", "method": {"name": "r²SCAN, with Bader's analysis of the density", "program": "our DFT code", "known_error": "In our tests on over 100 crystals, our DFT code's and VASP's mean charges of an element differed by 0.01 e in the median, and by about 0.3 e at most, in perchlorates, where our DFT code's match a calculation with all the electrons."}, "notes": ["A Bader charge is not an oxidation state: in a salt it's usually smaller, and in an alloy it also counts how the atoms share the space.", "Our own script averages the atoms' charges, and gives any maximum of the density on a bond between two like atoms of a non-metal or metalloid to those atoms.", "Electrons between the atoms, as in an electride, count as an atom's unless the density has a maximum there."], "structure": {"cell": {"a": 8.462, "b": 9.975, "c": 14.617}, "sites": [["Ba", "8f", 0.25, 0.25, 0.25], ["Ba", "8h", 0, 0.2465, 0], ["Pd", "8i", 0, 0, 0.1669], ["Si", "8i", 0, 0, 0.3352], ["Si", "16n", 0.2466, 0, 0.4176]], "relaxed_in": "r²SCAN", "starting_structure": "a calculated one from the Open Quantum Materials Database"}, "values": {"mean_charges_e": {"Ba": 1.25, "Pd": -0.91, "Si": -0.53}, "mean_basin_volumes_Å3": {"Ba": 27.3, "Pd": 26.2, "Si": 24.5}}, "ground_state": {"method": "r²SCAN", "program": "our DFT code", "energy_above_hull_meV_per_atom": 0, "magnetic_order": "none"}, "run_times": {"this_property": ["Our DFT code, r²SCAN single point with Bader charges (12 atoms, 288 k-points): 12 s on 16 vCPUs (AMD EPYC)."]}}